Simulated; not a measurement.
{"formula": "Sc6Ir2Ga", "space_group": "Immm", "property": "optical response and colour of a metal", "method": {"name": "r²SCAN", "program": "dft", "known_error": "In our tests on 21 metals, its reflectance near 633 nm missed the measured one by 4 percentage points in the median, but by 19 to 28 in copper, TiN and AuAl₂, and in an earlier test by 38 in VN."}, "notes": ["The spectrum is that of independent particles, without local fields or spin–orbit coupling. The free electrons' damping isn't calculated, but taken as 0.1 eV. The transitions between bands are smeared by 0.1 eV, and their lifetimes, which would smooth peaks and dips, are left out.", "A reflectance is a flat surface's at normal incidence, and the colour is that of its mirror reflection in daylight. They and ε are means over polarisations. The film is free-standing and has that mean ε, and the sunlight is AM1.5G. The sphere is far smaller than the wavelength, and a value for a range is a mean over photon energy.", "The lowest plasmon is taken as the first energy at which ε₁ rises through zero with an ε₂ under 2, or under 5 if that zero is sharp. The strongest peak of energy loss can lie far higher. Over 8 eV ε₁ often grazes zero, so the plasmon can be many eV wide, and another zero could have counted. Its energy hasn't been tested against measurement."], "structure": {"cell": {"a": 8.778, "b": 8.771, "c": 9.65}, "sites": [["Sc", "8l", 0, 0.2006, 0.1669], ["Sc", "8m", 0.2992, 0, 0.2401], ["Sc", "8n", 0.3191, 0.2822, 0], ["Ir", "4e", 0.1676, 0, 0], ["Ir", "4i", 0, 0, 0.3626], ["Ga", "2b", 0, 0.5, 0.5], ["Ga", "2d", 0.5, 0, 0.5]], "relaxed_in": "r²SCAN", "starting_structure": "a calculated one from the Alexandria database"}, "values": {"unscreened_plasma_energy_of_free_electrons_eV": 1.64, "least_unscreened_plasma_energy_over_polarisations_eV": 1.33, "polarisation_of_plasmon_and_onset": "along b", "lowest_plasmon_eV": 13.1, "interband_onset_eV": null, "reflectance_percent": {"450 nm": 48, "550 nm": 51, "633 nm": 53, "650 nm": 53}, "permittivity_at_633_nm": {"ε1": -1.3, "ε2": 18}, "interband_ε2": {"0.5 eV": 60, "0.75 eV": 42, "1 eV": 40, "1.25 eV": 34, "1.5 eV": 26, "2 eV": 18, "3 eV": 12, "5 eV": 8.9}, "plasmonic_quality_−ε1/ε2_at_633_nm": 0.07, "colour_CIELAB": {"L*": 77, "a*": 0, "b*": 4, "C*": 4}, "sunlight_absorbed_by_an_opaque_piece_percent": 44, "daylight_through_a_10_nm_film_percent": 27, "width_of_hyperbolic_range_eV": 0.0, "absorption_of_a_small_sphere_in_water_um2_per_um3": {"400 to 700 nm": 17, "700 to 1350 nm": 5.1}, "mean_interband_ε2_from_800_to_2500_nm": 39}, "ground_state": {"method": "r²SCAN", "program": "dft", "energy_above_hull_meV_per_atom": 57, "magnetic_order": "none"}, "notes_on_the_results": {"notes": ["The free electrons' plasma energy is 1.64 eV (1.8 along a, 1.8 along b and 1.3 along c). The plasmon is given for light polarised along b, where the crystal conducts best. That polarisation's ε₁ first rises through zero at 0.78 eV, but with an ε₂ of 38 that is too damped to count as a plasmon. The lowest zero that is sharp, or has little loss, is the plasmon at 13.10 eV.", "For light polarised along b, the ε₂ of the transitions between bands is already over 1 at 0.3 eV, the lowest energy that is looked at, so no onset is given. A clear window, in which it stays under 1 just above the plasmon, is looked for only where the plasmon lies under 5 eV.", "At 633 nm, by axis, ε is 4.2 + 14i along a, −0.61 + 19i along b and −7.5 + 23i along c. Depending on the polarisation, it reflects 43% along a, 53% along b and 63% along c, a contrast of 19 points by the unrounded values.", "The absorption of a small sphere of it in water has no strong, clear peak between 0.5 and 5 eV, but rises to 60 μm² per μm³ by 5 eV. The sphere's plasmon needs ε₁ near −3.5 and a small ε₂.", "From 1.73 eV to 3.40 eV, ε₁ is negative for one polarisation and positive for another, and that is the widest of several such stretches. But to count as hyperbolic it has to be larger in size than ε₂ in both, and no such range is 0.05 eV wide. Within that stretch it comes nearest at 1.99 eV, where ε is 4.5 + 14i along a, −0.93 + 19i along b and −6.9 + 22i along c."]}, "run_times": {"this_property": ["r²SCAN single point with independent-particle optics (18 atoms, 192 k-points, 48-point k-mesh for the optics, 300 bands, k·p interpolation between the k-points): 65 s on 16 vCPUs (Intel Xeon)."]}}